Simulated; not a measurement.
{"formula": "Ti2Ta2Ir", "space_group": "I4/mmm", "property": "orbital make-up of the electronic states", "method": {"name": "r²SCAN, with Löwdin's projections of the states", "program": "our DFT code", "known_error": "In our tests on 61 crystals, our DFT code and VASP agreed within 0.05 eV on a centre and 1 point on a share nine times in ten, but another choice of orbitals often changes a share by 10 to 60% of itself, and typically moves a centre by 0.1 eV, or by 0.3 for an early metal's d and 0.7 for a metal's p."}, "notes": ["Our DFT code projects the states on free atoms' orbitals, made orthogonal by Löwdin's method, and our own script averages over energy, so counts and shares are approximate.", "A shell's centre is the mean energy of the middle 80% of its filled states, over all its element's atoms, and its marks are the means around their 10% and 90% points. Its count includes its share of the bonds, so a formally empty shell has one too.", "Energies are from the Fermi level, and states are counted down to −12 eV, or −17 for Ti 3d and Ta 5d. A shell may have gaps between its marks, so its centre is a mean and needn't be a level. Weight in a distant band can pull a mark far out, and the centre too.", "Densities of states are of both spins, and are converged to about 5%, except beside narrow peaks and in dips. Those at the Fermi level are averaged over about 0.1 eV, so beside a steep edge they take in its tail.", "The rest of the states lies in shells that aren't named, such as most elements' outer s, or in no orbital, as between the atoms. Most metals' empty p shells aren't projected on, so their neighbours' counts and shares take in part of that weight.", "These states are calculated without spin–orbit coupling, which would split Ir 5d and Ta 5d."], "structure": {"cell": {"a": 3.149, "c": 16.509}, "sites": [["Ti", "4e", 0, 0, 0.4059], ["Ta", "4e", 0, 0, 0.1979], ["Ir", "2a", 0, 0, 0]], "relaxed_in": "r²SCAN", "starting_structure": "a calculated one from the Alexandria database"}, "values": {"filled_shells": {"Ti 3d": {"electrons_per_atom": 2.9, "centre_eV": -1.85, "lower_mark_eV": -4.4, "upper_mark_eV": -0.3}, "Ta 5d": {"electrons_per_atom": 4.1, "centre_eV": -1.75, "lower_mark_eV": -3.8, "upper_mark_eV": -0.3}, "Ir 5d": {"electrons_per_atom": 8.0, "centre_eV": -3.48, "lower_mark_eV": -4.8, "upper_mark_eV": -1.8}}, "states_at_the_fermi_level_per_eV_per_atom": 0.91, "mean_states_per_eV_per_atom_in_ranges_from_the_fermi_level": {"−1.5 to 0 eV": 1.13, "−0.3 to 0 eV": 1.13, "0 to 0.3 eV": 0.77, "0 to 1.5 eV": 0.87}, "shares_at_the_fermi_level_percent": {"Ta 5d": 43, "Ti 3d": 35, "Ir 5d": 7, "the rest": 15}, "states_at_the_fermi_level_per_eV_per_atom_of_its_element": {"Ti 3d": 0.79, "Ta 5d": 0.97, "Ir 5d": 0.33}}, "ground_state": {"method": "r²SCAN", "program": "our DFT code", "energy_above_hull_meV_per_atom": 66, "magnetic_order": "none"}, "notes_on_the_results": {"notes": ["Within 1.5 eV of the Fermi level the density of states, per eV and atom and averaged over about 0.1 eV, is highest (1.71) at +1.40 eV. Within 1.5 eV of the Fermi level it is lowest (0.60) at +0.35 eV."]}, "run_times": {"this_property": ["Our DFT code, r²SCAN single point with density of states (5 atoms, 11×11×11 k-mesh, 21×21×21 k-mesh for the density of states): 16 s on 16 vCPUs (AMD EPYC)."]}}